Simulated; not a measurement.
{"formula": "Rb2PdBr6", "space_group": "Fm-3m", "property": "band gap under pressure", "method": {"name": "r²SCAN+rVV10, from cells of slightly less and more volume with the shape and atoms relaxed, at 0 K", "program": "dft", "known_error": "In our tests of r²SCAN on nine mostly stiff crystals without moments, the gap's dE/d ln V was on average 1.0 eV from the measured one and its dE/dP 7 meV per GPa, though a soft crystal's error per GPa can be many times that."}, "caution": "The crystal's structure or ground state is in some doubt; see the notes after the results.", "values": {"gap_slope_with_pressure_meV_per_GPa": -119, "gap_slope_with_log_volume_eV": 2.25, "least_direct_gap_slope_with_log_volume_eV": 2.17, "hydrostatic_bulk_modulus_GPa": 18.8}, "structure": {"cell": {"a": 10.308}, "sites": [["Rb", "8c", 0.25, 0.25, 0.25], ["Pd", "4a", 0, 0, 0], ["Br", "24e", 0.241, 0, 0]], "relaxed_in": "r²SCAN+rVV10", "starting_structure": "a calculated one from the Materials Project"}, "ground_state": {"method": "r²SCAN+rVV10", "program": "dft", "energy_above_hull_meV_per_atom": 0, "band_gap_eV": 0.57, "magnetic_order": "none"}, "notes_on_the_results": {"notes": ["With 2% less and more volume (steps of 0.02 in ln V), and the shape and atoms relaxed, the pressure changes by +0.40 and −0.35 GPa, which is a bulk modulus of 18.8 GPa.", "The r²SCAN+rVV10 gap changes by −45 meV when squeezed and by +45 meV when stretched, so dE/d ln V is 2.25 eV and dE/dP is −119.5 meV per GPa.", "The least direct gap changes by −43 meV when squeezed and by +43 meV when stretched, so its dE/d ln V is 2.17 eV and its dE/dP is −115.1 meV per GPa.", "The remaining notes are on the crystal's structure and ground state.", "In our tests on compounds of Rh, Ir, Pd, Pt or Au with oxygen or a halogen, so narrow a gap in r²SCAN+rVV10 was typically 45 to 65% narrower than HSE06's, which may itself be too wide."]}, "run_times": {"this_property": ["r²SCAN+rVV10 relaxation in a fixed cell, 3 runs (9 atoms, 5×5×5 k-mesh): from 11 s (1 step) to 16 s (3 steps) on 4 vCPUs (AMD EPYC), summing to 42 s.", "r²SCAN+rVV10 single point with band energies, 3 runs (9 atoms, 5×5×5 k-mesh, bands at 9 k-points): 9 to 10 s each on 4 vCPUs (AMD EPYC), summing to 28 s.", "Together these used 4.7 vCPU-minutes."]}}